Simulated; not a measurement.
{"formula": "Mg3Rh5", "space_group": "Cmmm", "property": "relaxed structure and formation energy", "method": {"name": "r²SCAN", "program": "dft", "known_error": "On alloys and other crystals with few anions or none in our tests, it missed measured formation enthalpies by 0.05 eV per atom and volumes by 1.5% on average. Its competing phases and elements may have used any of our builds. Put on one zero, their energies agreed within 0.13 meV per atom in nine of ten, but about one magnetic run in fifty ended in another state."}, "notes": ["A learned potential took the relaxation's first steps, and DFT finished it. No distortion of lower symmetry was looked for, except any that an order of spins or orbitals brings, so the crystal may be unstable against one.", "The hull is built from a list of measured and predicted phases of these elements, in the same method. Most of those were relaxed by a learned potential and then loosely by DFT, which in a few left the potential's cell as it was.", "In our tests the cohesive energies of 22 transition metals missed by 0.4 eV per atom on average, and a compound carries its elements' errors in proportion.", "The states at the Fermi level are averaged over about 0.1 eV.", "A label such as Mg1 counts that element's sites, in the structure's order.", "The formation energy is relative to hcp Mg and fcc Rh.", "Our list of phases has no other structure of this formula, so none was compared.", "The calculation leaves out spin–orbit coupling, which is strong on Rh, and can change or remove the moments, and with them the order and any gap."], "caution": "Some of these results are doubtful; see the notes after them.", "structure": {"cell": {"a": 6.115, "b": 8.691, "c": 4.364}, "sites": [["Mg", "2a", 0, 0, 0], ["Mg", "4j", 0, 0.2511, 0.5], ["Rh", "2b", 0.5, 0, 0], ["Rh", "4e", 0.25, 0.25, 0], ["Rh", "4h", 0.254, 0, 0.5]], "relaxed_in": "r²SCAN", "before_relaxation": {"source": "a calculated one from the Alexandria database", "space_group": "Cmmm", "cell": {"a": 6.206, "b": 8.742, "c": 4.394}, "sites": [["Mg", "2a", 0, 0, 0], ["Mg", "4j", 0, 0.2527, 0.5], ["Rh", "2b", 0.5, 0, 0], ["Rh", "4e", 0.25, 0.25, 0], ["Rh", "4h", 0.2515, 0, 0.5]]}}, "values": {"formation_energy_eV_per_atom": -0.292, "energy_above_hull_meV_per_atom": 75, "cohesive_energy_eV_per_atom": 4.33, "band_gap_eV": 0.0, "states_at_fermi_level_per_eV_per_atom": 0.97, "unenhanced_sommerfeld_coefficient_mJ_per_K2_per_mol_of_atoms": 2.28, "density_g_per_cm3": 8.41, "volume_Å3_per_atom": 14.49, "magnetic_order": "antiferromagnetic", "kind_of_order_is_decided_in_this_method": false, "net_moment_μB_per_formula_unit": 0.0, "dimensions_of_bonding": 3, "is_polar": false, "nearest_neighbours_Å": {"Mg–Rh": 2.63, "Rh–Rh": 2.65}, "neighbours": {"Mg1": "10 Rh (4 at 2.66, 4 at 2.68 and 2 at 3.06 Å) and 4 Mg at 3.09 Å", "Mg2": "10 Rh (8 at 2.63 to 2.68 and 2 at 3.07 Å) and 4 Mg (2 at 3.06 and 2 at 3.09 Å)", "Rh1": "8 Rh (4 at 2.65 and 4 at 2.66 Å) and 6 Mg (2 at 3.06 and 4 at 3.07 Å)", "Rh2": "6 Mg at 2.66 Å and 8 Rh (2 at 2.66, 2 at 3.06 and 4 at 3.08 Å)", "Rh3": "6 Mg (2 at 2.63 and 4 at 2.68 Å) and 8 Rh (2 at 2.65 and 6 at 3.01 to 3.11 Å)"}, "lowest_mixture_of_other_formulas": [{"formula": "MgRh", "space_group": "Pm-3m", "share_of_atoms": 0.5, "formation_energy_eV_per_atom": -0.467, "structure_is_from": "the Materials Project"}, {"formula": "MgRh3", "space_group": "Imm2", "share_of_atoms": 0.5, "formation_energy_eV_per_atom": -0.267, "structure_is_from": "the Materials Project"}], "energy_above_that_mixture_meV_per_atom": 75}, "notes_on_the_results": {"notes": ["The magnetic order is undecided, since the lowest states are too close to rank with confidence. DFT often gives a metal weak moments that the real one lacks, so this one's may not be real.", "In its magnetic order, a distortion strains the crystal by up to 0.2%, which is averaged out in the structure that is given."]}, "run_times": {"relaxation_and_ground_state": ["The learned potential PET-MAD, first guess at the structure, which DFT may not use (8 atoms): 13 s on 4 vCPUs (AMD EPYC).", "r²SCAN single point, 7 runs (8 atoms): from 10 s (90 k-points, spin-polarised) to 28 s (448 k-points, spin-polarised, light settings) on 4 vCPUs (AMD EPYC), summing to 2.2 min.", "r²SCAN single point, 8 runs (spin-polarised): from 12 s (16 atoms, 240 k-points, light settings) to 45 s (32 atoms, 128 k-points, light settings) on 16 vCPUs (AMD EPYC), summing to 3.1 min.", "r²SCAN relaxation, 6 runs: from 5 s (8 atoms, 360 k-points, 5 steps) to 54 s (16 atoms, 360 k-points, spin-polarised, 5 steps) on 16 vCPUs (AMD EPYC), summing to 2.6 min.", "r²SCAN single point, 2 runs (16 atoms, spin-polarised, light settings): 62 s (256 k-points) and 65 s (210 k-points) on 16 vCPUs (AMD EPYC).", "r²SCAN single point with band energies (16 atoms, 360 k-points, bands at 291 k-points, spin-polarised): 66 s on 16 vCPUs (AMD EPYC).", "Together these used 2.6 vCPU-hours."]}}